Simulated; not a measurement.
{"formula": "V3Rh4Ge", "space_group": "P2_1", "property": "Bader charges", "method": {"name": "r²SCAN, with Bader's analysis of the density", "program": "our DFT code", "known_error": "In our tests on over 100 crystals, our DFT code's and VASP's mean charges of an element differed by 0.01 e in the median, and by about 0.3 e at most, in perchlorates, where our DFT code's match a calculation with all the electrons."}, "notes": ["Sites are numbered by element in the order of the structure's list, and are given only where an element's atoms differ by 0.05 e or more.", "A Bader charge is not an oxidation state: in a salt it's usually smaller, and in an alloy it also counts how the atoms share the space.", "Our own script averages the atoms' charges, and gives any maximum of the density on a bond between two like atoms of a non-metal or metalloid to those atoms.", "Electrons between the atoms, as in an electride, count as an atom's unless the density has a maximum there.", "The remaining notes are on the crystal's structure and ground state.", "r²SCAN can give a metal moments that are too large, or that the real one lacks, and can choose the wrong order."], "values": {"mean_charges_e": {"V": 1.13, "Rh": -0.87, "Ge": 0.1}, "charges_of_unlike_sites_e": {"V1": 1.09, "V2": 1.12, "V3": 1.18}, "mean_basin_volumes_Å3": {"V": 9.6, "Rh": 16.8, "Ge": 13.4}}, "structure": {"cell": {"a": 4.475, "b": 8.783, "c": 5.566, "beta": 90.01}, "sites": [["V", "2a", 0.065, 0, 0.0047], ["V", "2a", 0.0687, 0.0037, 0.4952], ["V", "2a", 0.4272, 0.2202, 0.0006], ["Rh", "2a", 0.0847, 0.7466, 0.2461], ["Rh", "2a", 0.0853, 0.7487, 0.755], ["Rh", "2a", 0.4244, 0.4664, 0.7551], ["Rh", "2a", 0.4247, 0.4678, 0.246], ["Ge", "2a", 0.4368, 0.2242, 0.4993]], "relaxed_in": "r²SCAN", "starting_structure": "a calculated one from the Alexandria database"}, "ground_state": {"method": "r²SCAN", "program": "our DFT code", "energy_above_hull_meV_per_atom": 32, "magnetic_order": "antiferromagnetic"}, "notes_on_the_results": {"notes": ["The remaining notes are on the crystal's structure and ground state.", "The crystal's structure is within 0.1 Å of space group Pmc2_1.", "The crystal's relaxation began in space group Pmma with 16 atoms in the primitive cell, and didn't keep that symmetry.", "Against the structure on which the magnetic orders were first compared, the lowest one's relaxation shifts atoms by up to 0.40 Å."]}, "run_times": {"this_property": ["Our DFT code, r²SCAN single point with Bader charges (32 atoms, 192 k-points, spin-polarised): 5.8 min on 16 vCPUs (Intel Xeon)."]}}